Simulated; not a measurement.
{"material": "Pnma SrZrO₃(010) on Pm-3m RuAl(100)", "what": "A dielectric film's permittivity, and the inverse capacitance of its ideal interface, calculated in r²SCAN+rVV10", "check_against_measurements": "The interface capacitance from this method failed its check against measurements, so it is only an ideal, abrupt interface's and shouldn't be taken for a real device's. On six measured capacitors it did worse than guessing, being about 60 m²/F too low for two of amorphous Al₂O₃, for which sapphire stood in, and from 7 too low to 9 too high for the others. The permittivities were far better than guessing, but also missed the bars that were set beforehand: the static one through a few crystals with soft modes, and the electronic one narrowly.", "cell": {"method": "Both lattices are from r²SCAN+rVV10 in VASP, and the electrode is strained to fit the film. This is the pair's smallest fit, whose faces needn't be those that would grow. The learned potential PET-MAD, with D3's dispersion, relaxed 32 placings and chose the endings and how the two lie. r²SCAN+rVV10 in our DFT code then relaxed the stack to 0.01 eV/Å, within any symmetry that it nearly had, and with the electrode's last 3 Å held where that potential left it. The DFT runs have no spin. It wasn't searched for unstable modes, and nothing tests whether the two would react.", "film": {"bulk_lattice_lengths_A": [5.826, 8.203, 5.782], "atoms": 70, "thickness_between_outer_atoms_A": 26.6, "plane_at_the_interface_before_relaxing": "2 Zr and 2 O"}, "electrode": {"bulk_lattice_lengths_A": [2.979, 2.979, 2.979], "atoms": 32, "thickness_between_outer_atoms_A": 10.5, "plane_at_the_interface_before_relaxing": "4 Ru", "strain_in_the_plane": "−2.2% and −2.9%"}, "shortest_distance_across": "2.10 Å, from the electrode's Ru to the film's O"}, "definitions": "The permittivity is along the film's normal. For a film of thickness t, 1/C per area is t/(ε ε₀) plus this one interface's inverse capacitance, and a capacitor's other interface adds its own. t counts from where the film would begin if all its atoms had the density of its middle, and each Å by which that plane is moved into the film adds 11.29/ε m²/F. A negative value only means that the film acts thinner than t. The added oxide thickness is the same quantity in Å of SiO₂. The electrode's imperfect screening is included. A small part of that, the Fermi level's rise within its bands, was worked out from its levels outside the program. Here t counts from 0.80 Å above the electrode's highest atom. Our DFT code's own output counts t from the input's dielectric_boundary, midway between the two sides, and lacks that small part, so it prints another value.", "with_relaxed_ions": {"method": "r²SCAN+rVV10, on 5×5 k-points with 0.15 eV of Gaussian smearing. A charged sheet over the film draws in 3×10¹² electrons per cm², and the values come from a straight line through the potential's change in the film. The ions relax in its field, at 0 K, with the film free along its normal and in shear but clamped in its plane. Constant forces cancel those that the first relaxation left.", "program": "Our DFT code (PAW, 500 eV)", "known_error": "The permittivity was a median of 4% from measurements at room temperature, on 39 crystals, but four of the five measured above 30 came out 18 to 110% too high. The inverse capacitance failed its check, and in trials on about 40 stacks a thicker film, a tighter relaxation or an electrode's finer k-mesh moved it by up to 0.8 m²/F, but for one that then fell into another structure.", "warnings": ["Some of these results are doubtful; see the notes after them."], "errors_from_the_lines_bend_and_any_leak_alone": {"permittivity": 0.5, "inverse_capacitance_m2_per_F": 0.07}, "static_permittivity": 34.4, "inverse_interface_capacitance_m2_per_F": -0.2, "added_oxide_thickness_A": -0.1, "notes_on_the_results": {"warnings": ["The gate stack's results may be inaccurate because the permittivity varies by 1.4% near the middle of the film. Use a thicker film of one material.", "So high a permittivity rests on a soft mode, and is very sensitive to the lattice and the temperature."]}}, "with_frozen_ions": {"method": "r²SCAN+rVV10, on 5×5 k-points with 0.15 eV of Gaussian smearing. A charged sheet over the film draws in 3×10¹² electrons per cm², and the values come from a straight line through the potential's change in the film. The ions are frozen.", "program": "Our DFT code (PAW, 500 eV)", "known_error": "The permittivity was 5% too high on average, against 36 measured crystals. This inverse capacitance wasn't compared with measurements. A k-mesh twice as fine moved it by up to 0.3 m²/F on ten electrodes. VASP repeated it within 0.5 on five of the six stacks that had a value in both codes.", "errors_from_the_lines_bend_and_any_leak_alone": {"permittivity": 0.005, "inverse_capacitance_m2_per_F": 0.04}, "electronic_permittivity": 4.25, "inverse_interface_capacitance_m2_per_F": -2.0, "added_oxide_thickness_A": -0.7}, "bulk_crystal": {"method": "The dielectric response of the film's bulk crystal in r²SCAN+rVV10, along the film's normal, at 0 K and in a fixed cell", "program": "our DFT code", "known_error": "Against measurements, the electronic value was 5% too high on average (41 crystals). The static one was a median of 5% off (43), but up to 60% too high where a mode is soft, and over three times too high in rutile.", "pressure_at_this_lattice_GPa": -0.5, "static_permittivity": 36.0, "electronic_permittivity": 4.25}, "structure": {"about": "As relaxed above. The first 70 atoms are the film's.", "cell_in_the_plane_A": [[5.782, 0.0], [0.0, 5.826]], "symbols": "Sr Sr O O O O Zr Zr O O Sr Sr O O O O Zr Zr O O Sr Sr O O O O Zr Zr O O Sr Sr O O O O Zr Zr O O Sr Sr O O O O Zr Zr O O Sr Sr O O O O Zr Zr O O Sr Sr O O O O Zr Zr O O Al Ru Al Ru Al Ru Al Ru Al Ru Al Ru Al Ru Al Ru Al Ru Al Ru Al Ru Al Ru Al Ru Al Ru Al Ru Al Ru", "positions_A": "3.01 0.23 44.99; 5.67 3.14 44.99; 3.26 2.74 45.15; 5.41 5.65 45.15; 1.15 1.74 43.39; 1.74 4.66 43.39; 0.02 0.02 43.15; 2.88 2.93 43.15; 4.62 4.08 42.85; 4.06 1.17 42.85; 2.91 5.64 41.04; 5.76 2.72 41.04; 2.48 3.01 41.06; 0.41 0.10 41.06; 4.12 1.23 39.33; 4.55 4.14 39.33; 2.89 2.90 39.01; 0.00 -0.01 39.01; 1.66 4.58 38.70; 1.23 1.66 38.70; 2.86 0.17 36.96; 0.04 3.08 36.96; 3.32 2.79 36.96; 5.35 5.71 36.96; 1.24 1.66 35.24; 1.66 4.57 35.24; 0.00 -0.01 34.92; 2.89 2.90 34.92; 4.55 4.15 34.59; 4.13 1.24 34.59; 2.93 5.64 32.87; 5.74 2.72 32.87; 2.46 3.01 32.87; 0.44 0.10 32.87; 4.13 1.24 31.15; 4.54 4.15 31.15; 2.89 2.90 30.83; 0.00 -0.01 30.83; 1.65 4.57 30.50; 1.24 1.65 30.50; 2.85 0.17 28.78; 0.04 3.08 28.78; 3.33 2.80 28.78; 5.34 5.71 28.78; 1.24 1.66 27.06; 1.65 4.57 27.06; 0.00 -0.01 26.74; 2.90 2.90 26.74; 4.55 4.15 26.41; 4.12 1.24 26.41; 2.93 5.63 24.67; 5.75 2.72 24.67; 2.48 3.02 24.69; 0.42 0.10 24.69; 4.09 1.20 22.88; 4.59 4.12 22.88; 2.86 2.89 22.64; 0.03 5.80 22.64; 1.73 4.65 22.38; 1.16 1.74 22.38; 2.93 0.05 20.53; 5.75 2.96 20.53; 3.16 2.87 20.59; 5.51 5.78 20.59; 1.53 1.39 18.71; 1.36 4.30 18.71; 5.77 0.01 18.53; 2.90 2.92 18.53; 4.21 4.51 18.55; 4.47 1.60 18.55; 0.00 0.03 6.00; 4.34 1.48 7.34; 0.00 0.02 8.89; 4.34 1.48 10.42; 0.00 0.02 11.94; 4.34 1.48 13.49; 0.01 0.02 14.98; 4.36 1.50 16.46; 2.89 0.03 6.00; 1.45 1.48 7.34; 2.89 0.02 8.89; 1.45 1.48 10.43; 2.89 0.02 11.95; 1.44 1.48 13.49; 2.88 0.03 15.00; 1.47 1.46 16.51; 0.00 2.94 6.00; 4.34 4.39 7.34; 0.00 2.94 8.89; 4.34 4.39 10.42; 0.00 2.94 11.95; 4.34 4.39 13.49; 0.01 2.94 15.00; 4.31 4.41 16.46; 2.89 2.94 6.00; 1.45 4.39 7.34; 2.89 2.94 8.89; 1.45 4.39 10.43; 2.89 2.94 11.94; 1.45 4.39 13.49; 2.88 2.94 14.98; 1.43 4.37 16.51"}, "run_times": ["structure search with the learned potential PET-MAD and D3 (102 atoms): 190 s on 16 vCPUs (AMD EPYC).", "r²SCAN+rVV10 relaxation of the stack in our DFT code (102 atoms): 408 s on 16 vCPUs (AMD EPYC).", "r²SCAN+rVV10 gating of the stack with frozen ions in our DFT code (102 atoms): 432 s on 16 vCPUs (AMD EPYC).", "r²SCAN+rVV10 gating of the stack with relaxed ions in our DFT code (102 atoms): 1,276 s on 32 vCPUs (AMD EPYC).", "r²SCAN+rVV10 dielectric response of the bulk crystal in our DFT code (20 atoms): 129 s on 16 vCPUs (AMD EPYC)."]}